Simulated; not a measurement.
{"formula": "K4Y3BiO8", "space_group": "R-3m", "property": "spin–orbit splittings at the band edges", "method": {"name": "r²SCAN with spin–orbit coupling", "program": "dft", "known_error": "In our tests on 11 semiconductors with no atom heavier than tellurium, r²SCAN's split-off energies were typically 5% under the measured ones (in Carrier and Wei, arXiv:cond-mat/0403409), while its gaps are usually too narrow, and its spin splittings have had only one test against measurement (Sakano et al., arXiv:1205.3005)."}, "notes": ["The bands, and so the gap, were made self-consistent with spin–orbit coupling, with no atom moved.", "The crystal has an inversion, which with time reversal keeps every level twofold, so no band's spins are split.", "Coordinates of k are in the reciprocal axes of the conventional cell.", "The remaining notes are on the crystal's structure and ground state.", "With spin–orbit coupling a gap in r²SCAN is usually too narrow, so it needn't be nearer the real one than the gap without."], "values": {"r²SCAN_gap_without_the_coupling_eV": 3.29, "r²SCAN_gap_with_the_coupling_eV": 2.91, "valence_top_at": "near k = (0.39, 0.22, 0.5)", "conduction_bottom_at": "zone-boundary point k = (0, 0, 1.5)", "valence_spin_splitting_meV": 0, "valence_spin_splitting_coefficient_α_eV_Å": 0, "conduction_spin_splitting_meV": 0, "conduction_spin_splitting_coefficient_α_eV_Å": 0}, "structure": {"cell": {"a": 6.98, "c": 18.599}, "sites": [["K", "3a", 0, 0, 0], ["K", "9e", 0.5, 0, 0], ["Y", "9d", 0.5, 0, 0.5], ["Bi", "3b", 0, 0, 0.5], ["O", "6c", 0, 0, 0.2285], ["O", "18h", 0.1607, 0.8393, 0.1029]], "relaxed_in": "r²SCAN", "starting_structure": "a calculated one from the Alexandria database"}, "ground_state": {"method": "r²SCAN", "program": "dft", "energy_above_hull_meV_per_atom": 23, "magnetic_order": "none"}, "notes_on_the_results": {"notes": ["Without the coupling, neither edge is a threefold level that lies clear of the other bands, so no split-off energy is given.", "The remaining notes are on the crystal's structure and ground state.", "Without spin–orbit coupling, a wide gap in r²SCAN of an oxide of Bi is typically within about 10% of the measured edge of absorption."]}, "run_times": {"this_property": ["r²SCAN+SOC single point with band energies (16 atoms, 50 k-points, with a search for the band edges over many further k-points): 17 s on 16 vCPUs (Intel Xeon)."]}}